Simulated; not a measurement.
{"formula": "Pb2B2O5", "space_group": "P1", "property": "point defect", "of": {"defect": "Si on B's site", "site": ["B", "1a", 0.2023, 0.3453, 0.0069]}, "method": {"name": "DD-RSH-CAM supercell at one k-point, with the atoms held where r²SCAN left them after a search in PBEsol, and corrected for its size", "program": "VASP 6.6.1, with our DFT code for the band gap and the permittivities, and pydefect 0.10.1 for the correction", "known_error": "Seventeen donors' levels were 0.19 eV from measured ones on average, but the six deeper than 0.1 eV were 0.4 off and the worst 1.7."}, "notes": ["Only the nearest neighbours are listed, so longer bonds may be left out.", "In our tests on nine oxides of Zn, Cd or main-group metals, DD-RSH-CAM's gap was always wider than the measured one, by 0.7 eV on average. So this gap may be too wide, and levels may lie nearer one edge or both than is given.", "The remaining notes are on the crystal's structure and ground state.", "The gap in r²SCAN is typically 20 to 30% too narrow, by our tests.", "With spin–orbit coupling a gap in r²SCAN is usually too narrow, so it needn't be nearer the real one than the gap without."], "caution": "Some of these results are doubtful; see the notes after them.", "values": {"host_band_gap_eV": 4.71, "stable_charges": [1, 0], "further_charges_may_be_stable": true, "transition_levels": [{"charges": "+1/0", "above_valence_band_eV": 4.32, "below_conduction_band_eV": 0.39}]}, "structure": {"cell": {"a": 6.999, "b": 7.243, "c": 7.843, "alpha": 76.39, "beta": 76.63, "gamma": 73.66}, "sites": [["Pb", "1a", 0, 0, 0], ["Pb", "1a", 0.0168, 0.0841, 0.4871], ["Pb", "1a", 0.1926, 0.5564, 0.328], ["Pb", "1a", 0.566, 0.9541, 0.8559], ["Pb", "1a", 0.6642, 0.4707, 0.6621], ["Pb", "1a", 0.7514, 0.4872, 0.1711], ["B", "1a", 0.0431, 0.6396, 0.7983], ["B", "1a", 0.1895, 0.3099, 0.6991], ["B", "1a", 0.2023, 0.3453, 0.0069], ["B", "1a", 0.4906, 0.8596, 0.3942], ["B", "1a", 0.5234, 0.1634, 0.1583], ["B", "1a", 0.53, 0.1572, 0.4825], ["O", "1a", 0.0334, 0.2586, 0.0983], ["O", "1a", 0.0455, 0.1889, 0.7305], ["O", "1a", 0.0782, 0.5215, 0.6735], ["O", "1a", 0.117, 0.562, 0.9557], ["O", "1a", 0.305, 0.266, 0.8427], ["O", "1a", 0.3255, 0.2877, 0.5236], ["O", "1a", 0.3445, 0.3235, 0.1262], ["O", "1a", 0.4699, 0.9702, 0.2272], ["O", "1a", 0.4866, 0.6675, 0.4335], ["O", "1a", 0.5153, 0.9504, 0.5223], ["O", "1a", 0.614, 0.2102, 0.2933], ["O", "1a", 0.6627, 0.1712, 0.5965], ["O", "1a", 0.6709, 0.1463, 0.9938], ["O", "1a", 0.9023, 0.4318, 0.407], ["O", "1a", 0.9314, 0.8271, 0.7695]], "relaxed_in": "r²SCAN", "starting_structure": "a calculated one from the Materials Project"}, "ground_state": {"method": "r²SCAN", "program": "our DFT code", "energy_above_hull_meV_per_atom": 0, "magnetic_order": "none"}, "notes_on_the_results": {"notes": ["Charges from +1 to −1 were calculated, in a supercell of 108 atoms whose images lie 11.7 Å apart. There, at one mean-value k-point, away from Γ, VASP relaxed twelve defect structures with PBEsol, and then, with r²SCAN, the best at each charge that the defect held. A relaxation stops, often at its first step in the second functional, once it is predicted to gain under 4 meV more in the first or 8 meV in the second, and that gain is counted. One that runs out of steps may have up to 50 meV left. The size correction (after Kumagai and Oba) uses a static permittivity of 10.8 to 16.0 by axis. Of three sites it is on the one that is lowest at a charge of +1, by 0.34 and 1.92 eV in PBEsol. Its other charges were started only there, and on another site its levels may differ. Of the six sites that B has, only three were calculated.", "VASP then ran DD-RSH-CAM on two of the defect's structures and on the perfect cell, with the atoms held. Those are the states that were stable in r²SCAN or might become so, and the hybrid hasn't tested any other charge. The valence-band top is the perfect cell's highest level, moved by r²SCAN's step from its k-point to the true top, and the gap of 4.7 eV is DD-RSH-CAM's by our DFT code. These values leave out spin–orbit coupling, which narrows the ground state's gap by 0.14 eV. DD-RSH-CAM's share of exact exchange falls from 100% at short range to 24% at long range, which is the inverse of the crystal's electronic permittivity, and is half way between at 0.4 Å.", "As the Fermi level rises through the gap, the defect's charge goes from +1 to 0. (+1/0) lies 4.32 eV above the valence-band top and 0.39 eV below the conduction-band bottom. No negative state was found to be stable in the gap (but no starting structure put a second electron into the first one's distortion).", "Counting from the valence-band top, the study from r²SCAN's energies, in HSE06's gap of 3.8 eV, has (+1/0) at 3.27 eV. That puts (+1/0) 0.50 eV below HSE06's conduction-band bottom. That study's energy at a charge of 0 isn't plain r²SCAN's, whose self-interaction tends to spread a carrier. The trapped electron's energy is taken from its orbital, as calculated in the same structure without that carrier. Not all of that study's levels are settled.", "At a charge of +1, it has 4 O at 1.60 to 1.64 Å, where B had 4 O at 1.46 to 1.51 Å. At a charge of 0, with one unpaired electron and 43% of the atoms' spin on two Pb, it has 4 O at 1.60 to 1.65 Å, where B had 4 O at 1.46 to 1.51 Å.", "With self-interaction taken out, the study in r²SCAN traps an electron 0.50 eV from the conduction-band bottom, at a charge of 0. Methods can differ by half an eV or more on such a carrier, even on one structure.", "At a charge of −1 the extra electrons spread widely from each of the search's usual starting structures that settled in PBEsol, whose conduction band lies too low. So four distorted starting structures were relaxed again at a k-point where that band lies 0.21 eV higher. The lowest structure that kept those electrons localised gave no such state back at the usual k-point, with its atoms held. A DX centre isn't ruled out."]}, "run_times": {"this_property": ["Our DFT code, r²SCAN DFPT permittivity and Born charges with their ground state (27 atoms, 36 k-points, further k-points of its own for the field's response): 22 s on 16 vCPUs (AMD EPYC).", "Our DFT code, RPA@r²SCAN dielectric matrix at one q-point with its ground state (27 atoms, 2 k-points, 1,523 empty bands, 150 eV screening cutoff): 48 s on 16 vCPUs (Intel Xeon).", "Our DFT code, DD-RSH-CAM single point (27 atoms, 18 k-points): 2.0 min on 16 vCPUs (Intel Xeon).", "Our DFT code, DD-RSH-CAM's screened stand-in single point with band energies (27 atoms, 18 k-points, bands at 4 k-points): 2.9 min on 16 vCPUs (Intel Xeon).", "Our DFT code, r²SCAN single point (27 atoms, 36 k-points): 12 s on 16 vCPUs (AMD EPYC).", "Our DFT code, HSE06 single point with band energies (27 atoms, 18 k-points, bands at 4 k-points): 3.3 min on 16 vCPUs (AMD EPYC).", "Our DFT code, r²SCAN single point with band energies (27 atoms, 60 k-points, bands at 4 k-points): 17 s on 16 vCPUs (AMD EPYC).", "Our DFT code, r²SCAN DFPT Γ-point phonons, permittivity and Born charges with their ground state (27 atoms, 36 k-points, further k-points of its own for the field's response): 1.8 min on 16 vCPUs (AMD EPYC).", "pydefect, finite-size charge corrections, 19 runs: 2 to 8 s each on 4 vCPUs, summing to 59 s.", "Its runs, timed or not, include those on the perfect crystal, and the semilocal search for the defect's structures."]}}